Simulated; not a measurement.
{"material": "amorphous Si₆₀Mg₂₁Ti₁₂B₇ oxide", "family": "silicate glasses and oxynitrides", "design": {"base": "Si", "second": "Ti", "second_percent": 12, "third": "B", "third_percent": 7, "fourth": "Mg", "fourth_percent": 21, "nitrogen": 0}, "nominal_atomic_percent": {"B": 2.54, "Mg": 7.62, "O": 63.7, "Si": 21.78, "Ti": 4.36}, "method": "One cell of this glass, which learned potentials quenched from the melt and DFT then relaxed. One cell's values scatter about the glass's. Springs kept the hot anions from pairing. So fast a quench leaves more disorder than a real glass has, and the composition may really crystallise or unmix. VASP then calculated the cells in r²SCAN+rVV10 at one k-point, without spin. A cell counts as relaxed if no force is over 0.15 eV/Å. A learned potential proposes how the ions follow a strain or a field, and directions in which it slides are pinned. That can leave one cell's modulus a fifth too high. The moduli are Voigt's averages, an upper bound. Neighbours are counted within 1.32 times the cation's usual distance to its three nearest anions, and their means are over the cations. The mean bond length averages each kind of bond's median. The formation energy is from the elements' crystals and molecules, whose runs had their own cutoff and k-meshes, with no correction. The electrons' responses are plain r²SCAN's. The spectrum is of independent electrons on a finer mesh, with the empty bands raised by HSE06's shift. Tauc's line is fitted where α is 30,000 to 100,000 per cm, and no gap is given where it ends well below the cells' lowest transitions. The index is at 633 nm, from ε∞ in a finite field, with that spectrum's dispersion.", "check_against_measurements": {"summary": "Against measurements on dense films and bulk glasses of oxides and oxynitrides, this method's mean error, and its root-mean-square error in a change, were: density 1% low and 5% (45 cases); Young's modulus 18% low and 21% (29 cases); index 1% high and 3% (34 cases); dielectric constant κ 3% low and 37% (76 cases); Tauc gap 13% low and 23% (31 cases, and 1 with no value). Over amorphous materials of all sorts, they were 1% high and 2% for 50 bond lengths, and 1% high and 13% for 53 coordination numbers. No formation energy or thermal conductivity was compared.", "properties": {"density": {"bar": "met", "least_change_taken_as_resolved": "12%"}, "Young's modulus": {"bar": "missed, with an error in a change of 21% (23% among films), against a bar of 11% and 64% for predicting no change", "least_change_taken_as_resolved": "26%"}, "refractive index": {"bar": "missed, with an error in a change of 4.1% among films, against a bar of 3.5% and 19% for predicting no change", "least_change_taken_as_resolved": "7%"}, "dielectric constant κ": {"bar": "missed, with an error in a change of 37% (45% among films), against a bar of 15% and 90% for predicting no change", "least_change_taken_as_resolved": "57%"}, "Tauc gap": {"bar": "missed, with an error in a change of 23%, against a bar of 9% and 39% for predicting no change", "least_change_taken_as_resolved": "26%"}, "mean bond length": {"bar": "missed, with an error in a change of 2.7% among films, against a bar of 2% and 22% for predicting no change", "least_change_taken_as_resolved": "4%"}, "mean coordination number": {"bar": "missed, with an error in a change of 13% (15% among films), against a bar of 10% and 69% for predicting no change", "least_change_taken_as_resolved": "17%"}}}, "atoms_in_the_cell": {"B": 2, "Mg": 7, "O": 62, "Si": 21, "Ti": 5}, "density_g_per_cm3": 2.566, "youngs_modulus_gpa": 73.928, "mean_coordination": 4.229, "mean_bond_length_angstrom": 1.746, "formation_energy_ev_per_atom": -2.997, "static_dielectric_constant": 5.885, "refractive_index": 1.61, "tauc_gap_ev": 4.764, "bulk_modulus_gpa": 48.28, "shear_modulus_gpa": 29.695, "electronic_dielectric_constant": 2.54, "hse06_gap_between_levels_at_gamma_ev": 4.839, "failures": [], "structure_from_the_learned_potential": {"cubic_cell_side_angstrom": 10.956, "positions_angstrom": {"B": [[5.485, 10.601, 5.773], [2.865, 4.904, 8.838]], "Mg": [[0.689, 2.54, 8.993], [5.327, 3.528, 2.615], [4.164, 3.72, 10.883], [3.37, 7.993, 4.006], [2.32, 7.583, 10.11], [3.879, 9.312, 1.043], [0.106, 1.572, 6.344]], "O": [[2.897, 0.099, 1.294], [7.595, 6.573, 1.397], [4.604, 4.018, 4.369], [1.974, 6.01, 9.11], [8.264, 10.699, 8.577], [2.28, 3.838, 9.688], [7.855, 2.169, 3.555], [7.88, 4.289, 0.133], [3.005, 7.48, 1.039], [5.963, 2.93, 9.877], [1.954, 0.624, 6.253], [4.734, 8.81, 2.718], [6.447, 6.262, 10.018], [1.317, 1.948, 1.545], [10.491, 8.689, 5.03], [8.404, 1.814, 10.213], [7.405, 2.095, 7.887], [2.602, 9.632, 4.522], [2.814, 1.245, 3.714], [6.317, 0.071, 2.833], [4.318, 0.375, 5.729], [3.865, 6.315, 5.094], [3.874, 2.612, 1.629], [4.562, 1.68, 8.204], [1.057, 4.64, 1.341], [5.533, 6.392, 7.456], [5.071, 9.875, 10.609], [8.284, 9.154, 6.465], [5.549, 4.773, 1.115], [5.752, 9.568, 4.925], [10.876, 3.233, 10.668], [6.764, 2.132, 1.292], [0.561, 5.571, 6.656], [1.957, 0.951, 9.196], [8.939, 4.978, 6.89], [1.294, 7.578, 3.276], [9.716, 7.381, 2.793], [2.105, 9.444, 10.358], [8.688, 6.883, 5.167], [4.282, 7.708, 9.337], [3.027, 5.495, 2.762], [10.089, 1.573, 8.107], [8.775, 0.388, 1.833], [5.62, 3.774, 7.211], [1.059, 3.048, 7.142], [6.78, 5.228, 5.239], [9.938, 7.406, 7.412], [10.764, 9.744, 2.587], [10.736, 10.781, 0.171], [10.009, 3.068, 2.295], [6.339, 8.945, 8.391], [10.232, 1.952, 4.731], [8.881, 8.917, 0.899], [6.373, 10.914, 6.741], [2.041, 4.313, 4.961], [3.022, 4.704, 7.394], [10.327, 5.267, 9.062], [4.21, 5.122, 9.433], [7.387, 8.625, 3.04], [9.062, 4.366, 4.31], [0.7, 6.756, 0.209], [3.871, 9.981, 8.169]], "Si": [[7.314, 2.798, 10.85], [8.377, 5.319, 5.401], [6.829, 5.511, 0.456], [8.367, 7.835, 2.009], [1.658, 4.389, 6.537], [9.8, 10.192, 1.336], [9.367, 2.853, 3.792], [10.832, 8.373, 3.468], [0.291, 3.199, 1.286], [5.908, 2.589, 8.226], [7.348, 9.882, 7.547], [6.046, 9.479, 3.324], [2.848, 0.154, 4.933], [2.797, 1.515, 2.115], [4.942, 9.236, 9.191], [10.191, 5.794, 7.555], [5.184, 6.365, 9.021], [8.623, 1.322, 8.666], [9.371, 8.054, 6.032], [7.47, 1.114, 2.387], [3.322, 5.005, 4.244]], "Ti": [[1.758, 6.495, 1.8], [3.178, 0.619, 7.792], [1.58, 0.021, 10.817], [0.722, 5.125, 10.293], [5.239, 5.167, 6.124]]}}, "structure_relaxed_by_dft": {"cubic_cell_side_angstrom": 10.921, "positions_angstrom": {"B": [[5.459, 10.573, 5.763], [2.854, 4.886, 8.801]], "Mg": [[0.702, 2.52, 8.972], [5.32, 3.511, 2.603], [4.138, 3.726, 10.863], [3.369, 7.969, 4.008], [2.308, 7.556, 10.063], [3.877, 9.28, 1.03], [0.105, 1.551, 6.341]], "O": [[2.891, 0.097, 1.292], [7.573, 6.562, 1.402], [4.577, 3.972, 4.357], [1.951, 5.986, 9.068], [8.243, 10.652, 8.57], [2.27, 3.817, 9.66], [7.82, 2.157, 3.587], [7.874, 4.279, 0.143], [3.023, 7.437, 1.007], [5.949, 2.932, 9.858], [1.927, 0.608, 6.244], [4.726, 8.76, 2.703], [6.444, 6.247, 9.976], [1.303, 1.947, 1.544], [10.49, 8.664, 5.011], [8.38, 1.791, 10.214], [7.401, 2.089, 7.878], [2.583, 9.606, 4.495], [2.789, 1.263, 3.71], [6.28, 0.071, 2.85], [4.292, 0.388, 5.714], [3.834, 6.279, 5.051], [3.864, 2.604, 1.618], [4.558, 1.665, 8.189], [1.018, 4.633, 1.342], [5.508, 6.377, 7.414], [5.07, 9.863, 10.566], [8.277, 9.16, 6.42], [5.532, 4.766, 1.111], [5.71, 9.522, 4.928], [10.833, 3.22, 10.627], [6.737, 2.143, 1.321], [0.527, 5.529, 6.62], [1.963, 0.948, 9.178], [8.861, 4.979, 6.878], [1.331, 7.555, 3.254], [9.714, 7.358, 2.78], [2.107, 9.408, 10.331], [8.659, 6.873, 5.142], [4.267, 7.686, 9.307], [3.031, 5.425, 2.704], [10.074, 1.557, 8.103], [8.746, 0.394, 1.857], [5.607, 3.76, 7.186], [1.078, 3.018, 7.124], [6.739, 5.22, 5.18], [9.906, 7.394, 7.388], [10.758, 9.724, 2.566], [10.695, 10.778, 0.158], [9.942, 3.048, 2.28], [6.317, 8.906, 8.34], [10.217, 1.942, 4.72], [8.858, 8.897, 0.892], [6.355, 10.894, 6.721], [2.012, 4.289, 4.92], [3.014, 4.698, 7.351], [10.269, 5.257, 9.04], [4.196, 5.11, 9.403], [7.386, 8.602, 3.059], [9.048, 4.359, 4.303], [0.699, 6.745, 0.206], [3.848, 9.943, 8.125]], "Si": [[7.295, 2.79, 10.835], [8.332, 5.312, 5.375], [6.818, 5.501, 0.455], [8.354, 7.818, 2.012], [1.647, 4.365, 6.499], [9.77, 10.178, 1.33], [9.333, 2.841, 3.793], [10.833, 8.353, 3.45], [0.266, 3.186, 1.284], [5.899, 2.581, 8.209], [7.333, 9.854, 7.518], [6.028, 9.435, 3.33], [2.825, 0.163, 4.92], [2.783, 1.514, 2.11], [4.929, 9.212, 9.15], [10.131, 5.779, 7.53], [5.175, 6.348, 8.984], [8.607, 1.307, 8.667], [9.352, 8.043, 6.003], [7.437, 1.111, 2.41], [3.302, 4.962, 4.201]], "Ti": [[1.772, 6.466, 1.778], [3.164, 0.622, 7.768], [1.578, 0.021, 10.784], [0.702, 5.111, 10.257], [5.212, 5.144, 6.097]]}}, "run_times": ["melt and quench on the learned potential PET-MAD-S 1.6 (with VASP's single points, to correct its pressure), 6 runs (97 to 102 atoms): 6,916 to 9,325 s each on 4 vCPUs (AMD EPYC).", "r²SCAN+rVV10 relaxation in VASP, 6 runs (97 to 102 atoms): 204 to 2,173 s each on 16 vCPUs (AMD EPYC, Intel Xeon).", "r²SCAN response to a field in VASP, 4 runs (97 to 99 atoms): 732 to 3,331 s each on 16 vCPUs (AMD EPYC, Intel Xeon).", "r²SCAN+rVV10 force constants in VASP, 4 runs (97 to 99 atoms): 486 to 1,079 s each on 16 vCPUs (AMD EPYC, Intel Xeon).", "r²SCAN+rVV10 elastic constants in VASP, 6 runs (97 to 102 atoms): 813 to 2,807 s each on 16 vCPUs (AMD EPYC, Intel Xeon).", "HSE06 levels in VASP, 4 runs (97 to 99 atoms): 111 to 194 s each on 16 vCPUs (AMD EPYC, Intel Xeon).", "r²SCAN optical spectrum in VASP, 4 runs (97 to 99 atoms): 344 to 688 s each on 16 vCPUs (AMD EPYC, Intel Xeon).", "r²SCAN response to a field in VASP (again, by damped steps, as the Born charges had missed their sum rule), 3 runs (97 to 99 atoms): 2,098 to 3,444 s each on 16 vCPUs (AMD EPYC)."]}